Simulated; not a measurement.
{"formula": "Li3Pb", "space_group": "Fm-3m", "property": "electron–phonon coupling and superconductivity", "method": {"name": "Harmonic phonons and their coupling to the electrons by linear response in PBEsol, with spin–orbit coupling, and then the isotropic Eliashberg equations, with an assumed μ* of 0.13, the conventional value (arXiv:cond-mat/9604124), which we take at the phonons' root mean square energy", "program": "dft", "known_error": "In our tests on 11 heavy superconductors it gave 0.4 to 3.4 times the measured transition temperatures, and typically 0.8 times."}, "notes": ["The mesh of phonons stands for a supercell 14 Å wide. The electrons' smearing of 0.4 eV, with which the phonons were calculated, can hide a weak charge-density wave. For the sums over the Fermi surface, the phonons and their coupling were interpolated onto a much denser mesh.", "Our own script gets the gap at 0 K, which is Δ and not 2Δ, from the isotropic transition by Mitrović's fit, the coherence length from that gap, and the penetration depth from λ and the plasma energy, as means over directions for a crystal without defects.", "It's in PBEsol since we don't run r²SCAN's linear response with spin–orbit coupling."], "caution": "Some of these results are doubtful; see the notes after them.", "structure": {"cell": {"a": 6.665}, "sites": [["Li", "4a", 0, 0, 0], ["Li", "8c", 0.25, 0.25, 0.25], ["Pb", "4b", 0.5, 0.5, 0.5]], "relaxed_in": "r²SCAN", "starting_structure": "a measured one from the Crystallography Open Database"}, "values": {"electron_phonon_coupling_lambda": 0.47, "lambda_by_the_element_that_moves": {"Li": 0.21, "Pb": 0.26}, "three_lowest_branches_share_of_lambda_percent": 57, "most_strongly_coupled_share_of_the_zone_that_gives_half_of_lambda_percent": 40, "superconducting_temperature_K": 0.51, "superconducting_temperature_at_other_mu_star_K": {"0.10": 0.96, "0.16": 0.24}, "superconducting_temperature_anisotropic_K": 0.56, "superconducting_temperature_by_mcmillans_formula_K": 0.72, "superconducting_temperature_by_allen_and_dynes_formula_K": 0.73, "superconducting_gap_meV": 0.077, "london_penetration_depth_nm": 49, "coherence_length_nm": 1300, "sommerfeld_coefficient_with_phonon_enhancement_mJ_per_K2_per_mol_of_formula_units": 4.4, "states_of_both_spins_at_fermi_level_per_eV_per_atom": 0.32, "plasma_energy_eV": 4.8, "root_mean_square_fermi_speed_1e6_m_per_s": 0.71, "coupling_weighted_logarithmic_mean_phonon_energy_meV": 12, "coupling_weighted_root_mean_square_phonon_energy_meV": 23, "lambda_times_mean_square_phonon_energy_meV2": 250, "phonon_energy_below_which_half_of_lambda_lies_meV": 7.7, "highest_phonon_energy_meV": 45}, "ground_state": {"method": "r²SCAN", "program": "dft", "energy_above_hull_meV_per_atom": 1, "magnetic_order": "none"}, "notes_on_the_results": {"notes": ["The values aren't for the structure given, but for the one to which it relaxes again in PBEsol without spin–orbit coupling, where its volume is 2.2% smaller.", "The anisotropic transition temperature is from equations that let the gap vary over the Fermi surface, and follow the density of states away from the Fermi level. At a quarter of that temperature, the middle 90% of the states at the Fermi level have gaps of 0.070 to 0.094 meV, a spread of 29% of their mean. With a transition under 1 K, that spread is unsure, and isn't among the values.", "With an eighth of the points on the mesh for the Fermi surface, λ comes out within 1%, and the transition within 0.1 K. The full mesh's density of states is within 3% of the converged one. The phonons' own mesh wasn't refined. The phonons were calculated directly at none of the wavevectors that would double the primitive cell, so an instability there could be missed."]}, "run_times": {"this_property": ["PBEsol single point (4 atoms, 5×5×5 k-mesh): 2 s on 4 vCPUs (AMD EPYC).", "PBEsol relaxation, 2 runs (4 atoms): 4 s (8×8×8 k-mesh, 5 steps) and 7 s (14×14×14 k-mesh, 4 steps) on 4 vCPUs (AMD EPYC).", "PBEsol+SOC DFPT electron–phonon coupling with its ground state, Boltzmann resistivity and Eliashberg equations (4 atoms, 9×9×9 k-mesh, 3×3×3 q-mesh, 26×26×26 fine k- and q-mesh): 7.1 min on 60 vCPUs (Intel Xeon).", "Together these used 7.1 vCPU-hours."]}}